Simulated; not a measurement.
{"formula": "Ag2Zn3Al3", "space_group": "C2/m", "property": "relaxed structure and formation energy", "method": {"name": "r²SCAN", "program": "dft", "known_error": "On alloys and other crystals with few anions or none in our tests, it missed measured formation enthalpies by 0.05 eV per atom and volumes by 1.5% on average. Its competing phases and elements may have used any of our builds. Put on one zero, their energies agreed within 0.13 meV per atom in nine of ten, but about one magnetic run in fifty ended in another state."}, "notes": ["A learned potential took the relaxation's first steps, and DFT finished it. No distortion of lower symmetry was looked for, except any that an order of spins or orbitals brings, so the crystal may be unstable against one.", "The hull is built from a list of measured and predicted phases of these elements, in the same method. Most of those were relaxed by a learned potential and then loosely by DFT, which in a few left the potential's cell as it was.", "In our tests the cohesive energies of 22 transition metals missed by 0.4 eV per atom on average, and a compound carries its elements' errors in proportion.", "The states at the Fermi level are averaged over about 0.1 eV.", "A label such as Zn1 counts that element's sites, in the structure's order.", "The formation energy is relative to fcc Ag, hcp Zn and fcc Al.", "Our list of phases has no other structure of this formula, so none was compared."], "values": {"formation_energy_eV_per_atom": 0.042, "energy_above_hull_meV_per_atom": 74, "cohesive_energy_eV_per_atom": 2.57, "band_gap_eV": 0.0, "states_at_fermi_level_per_eV_per_atom": 0.26, "unenhanced_sommerfeld_coefficient_mJ_per_K2_per_mol_of_atoms": 0.61, "density_g_per_cm3": 6.4, "volume_Å3_per_atom": 15.99, "magnetic_order": "none", "dimensions_of_bonding": 3, "is_polar": false, "nearest_neighbours_Å": {"Zn–Zn": 2.59, "Ag–Al": 2.67, "Al–Al": 2.7}, "neighbours": {"Ag": "5 Al at 2.67 to 2.92 Å, 5 Zn at 2.69 to 2.90 Å and 2 Ag at 3.09 Å [anticuboctahedron]", "Zn1": "4 Zn (2 at 2.59 and 2 at 3.05 Å), 2 Ag at 2.69 Å and 4 Al at 2.74 Å", "Zn2": "3 Zn (1 at 2.59, 1 at 2.62 and 1 at 3.05 Å), 5 Al (1 at 2.71, 2 at 2.72 and 2 at 3.18 Å) and 4 Ag (2 at 2.80, 1 at 2.84 and 1 at 2.90 Å) [distorted anticuboctahedron]", "Al1": "2 Ag at 2.67 Å, 4 Al (2 at 2.71 and 2 at 2.99 Å) and 4 Zn at 2.72 Å", "Al2": "3 Al (1 at 2.70, 1 at 2.71 and 1 at 2.99 Å), 5 Zn (1 at 2.71, 2 at 2.74 and 2 at 3.18 Å) and 4 Ag (1 at 2.75, 2 at 2.77 and 1 at 2.92 Å) [distorted anticuboctahedron]"}, "lowest_mixture_of_other_formulas": [{"formula": "AgZn2", "space_group": "Fd-3m", "share_of_atoms": 0.562, "formation_energy_eV_per_atom": -0.048, "structure_is_by_analogy": true}, {"formula": "Al", "share_of_atoms": 0.312}, {"formula": "AgAl", "space_group": "Pmmn", "share_of_atoms": 0.125, "formation_energy_eV_per_atom": -0.043, "structure_is_from": "Alexandria"}], "energy_above_that_mixture_meV_per_atom": 74}, "structure": {"cell": {"a": 11.823, "b": 4.776, "c": 5.023, "beta": 115.59}, "sites": [["Ag", "4i", 0.2504, 0, 0.1962], ["Zn", "2a", 0, 0, 0], ["Zn", "4i", 0.1204, 0, 0.5713], ["Al", "2d", 0, 0.5, 0.5], ["Al", "4i", 0.3741, 0, 0.8407]], "relaxed_in": "r²SCAN", "before_relaxation": {"source": "a calculated one from the Alexandria database", "space_group": "C2/m", "cell": {"a": 11.94, "b": 4.698, "c": 5.338, "beta": 116.27}, "sites": [["Ag", "4i", 0.2503, 0, 0.2128], ["Zn", "2a", 0, 0, 0], ["Zn", "4i", 0.121, 0, 0.5919], ["Al", "2d", 0, 0.5, 0.5], ["Al", "4i", 0.3755, 0, 0.8541]]}}, "notes_on_the_results": {"notes": ["No lower state came from starting with parallel spins."]}, "run_times": {"relaxation_and_ground_state": ["The learned potential PET-MAD, first guess at the structure, which DFT may not use (8 atoms): 11 s on 4 vCPUs (AMD EPYC).", "r²SCAN single point, 4 runs (8 atoms): from 9 s (75 k-points, spin-polarised) to 15 s (256 k-points, spin-polarised, light settings) on 4 vCPUs (AMD EPYC), summing to 48 s.", "r²SCAN single point (8 atoms, 768 k-points): 10 s on 16 vCPUs (AMD EPYC).", "r²SCAN relaxation, 2 runs (8 atoms): 12 s (320 k-points, 7 steps) and 22 s (768 k-points, 5 steps) on 16 vCPUs.", "r²SCAN single point with band energies (8 atoms, 360 k-points, bands at 468 k-points): 11 s on 16 vCPUs (AMD EPYC).", "Together these used 19 vCPU-minutes."]}}